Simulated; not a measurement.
{"formula": "Li4GaTaO6", "space_group": "C2", "property": "refractive index and optical absorption", "method": {"name": "r²SCAN by independent particles, moved to HSE06's gap, without excitons, local fields, phonons or spin–orbit coupling", "program": "dft", "known_error": "In our tests on 54 crystals with direct gaps over 1.2 eV, it missed the refractive index measured below the gap by 3% on average, while Abbe numbers were about a quarter too high, and absorption near the edge was often only half the measured."}, "notes": ["The onsets share the error of HSE06's gap. In our tests on 35 oxides of early transition metals to which it gave over 4 eV, HSE06's gap was always wider than the measured one, mostly an edge of absorption, by 1.0 eV on average.", "Coordinates of k are in the reciprocal axes of the conventional cell.", "The remaining notes are on the crystal's structure and ground state.", "In a wide-gap oxide of Ti, V, Nb, Ta, Mo or W, the gap in r²SCAN is typically 0 to 15% below the measured edge of absorption, by our tests."], "structure": {"cell": {"a": 5.121, "b": 8.851, "c": 5.125, "beta": 109.55}, "sites": [["Li", "2a", 0, 0, 0], ["Li", "2a", 0, 0.3174, 0], ["Li", "2a", 0, 0.6752, 0], ["Li", "2b", 0, 0.161, 0.5], ["Ga", "2b", 0, 0.8294, 0.5], ["Ta", "2b", 0, 0.4948, 0.5], ["O", "4c", 0.2222, 0.6617, 0.7334], ["O", "4c", 0.2457, 0.4847, 0.2715], ["O", "4c", 0.2464, 0.8392, 0.2693]], "relaxed_in": "r²SCAN", "starting_structure": "a calculated one from the Open Quantum Materials Database"}, "values": {"refractive_index_at_long_wavelengths": 1.9, "electronic_permittivity": 3.6, "refractive_index_at_589_nm": 1.93, "refractive_index_at_589_nm_by_polarisation": {"perpendicular to the ab plane": 1.88, "along b": 1.95, "along a": 1.96}, "birefringence_at_long_wavelengths": 0.068, "birefringence_at_589_nm": 0.074, "abbe_number": 42, "onset_of_direct_absorption_at_1_per_μm_eV": 5.93, "onset_above_band_gap_eV": 0.12, "onset_of_direct_absorption_at_10_per_μm_eV": 6.08, "direct_absorption_at_589_nm_per_μm": 0, "efficiency_of_an_ideal_solar_cell_0.5_μm_thick_by_direct_absorption_percent": 0.0}, "ground_state": {"method": "r²SCAN", "program": "dft", "energy_above_hull_meV_per_atom": 40, "magnetic_order": "none"}, "notes_on_the_results": {"notes": ["Every transition is moved up by 1.11 eV, which makes the least direct gap 5.93 eV, as in HSE06. The band gap in HSE06 is 5.81 eV, and without phonons nothing is absorbed between the two.", "The transition across r²SCAN's least direct gap, at a point near k = (0.01, 0, −0.41), is weak: its Kane energy 2|p|²/m is 0.79 eV, as a mean over polarisations. The first transition at that point whose mean Kane energy is 1 eV or more lies 0.58 eV higher.", "Some polarisation reaches 1 per μm at 5.93 eV, and at 6.06 eV all of them do, a spread of 0.13 eV. The first polarisation lies at 5° from a and the last nearly perpendicular to the ab plane, 89° apart.", "Up to 13 eV, the mean ε₂, smoothed by 0.1 eV, has peaks of 5.2 at 6.9 eV and 5.2 at 11.5 eV."]}, "run_times": {"this_property": ["HSE06 single point with band energies (12 atoms, 60 k-points, bands at 9 k-points): 16 s on 16 vCPUs (Intel Xeon).", "r²SCAN single point with independent-particle optics (12 atoms, 160 k-points, 80-point k-mesh for the optics, 71 bands, k·p interpolation between the k-points): 51 s on 4 vCPUs (Intel Xeon).", "r²SCAN single point with independent-particle optics (12 atoms, 160 k-points, 1 k-point for the optics, 25 empty bands): 49 s on 4 vCPUs (Intel Xeon).", "Together these used 11 vCPU-minutes."]}}